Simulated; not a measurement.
{"formula": "Y3SiS2", "space_group": "P-3m1", "property": "Bader charges", "method": {"name": "r²SCAN, with Bader's analysis of the density", "program": "our DFT code", "known_error": "In our tests on over 100 crystals, our DFT code's and VASP's mean charges of an element differed by 0.01 e in the median, and by about 0.3 e at most, in perchlorates, where our DFT code's match a calculation with all the electrons."}, "notes": ["Sites are numbered by element in the order of the structure's list, and are given only where an element's atoms differ by 0.05 e or more.", "A Bader charge is not an oxidation state: in a salt it's usually smaller, and in an alloy it also counts how the atoms share the space.", "Our own script averages the atoms' charges, and gives any maximum of the density on a bond between two like atoms of a non-metal or metalloid to those atoms.", "Electrons between the atoms, as in an electride, count as an atom's unless the density has a maximum there."], "caution": "The crystal's structure or ground state is in some doubt; see the notes after the results.", "values": {"mean_charges_e": {"Y": 1.75, "Si": -2.06, "S": -1.6}, "charges_of_unlike_sites_e": {"Y1": 1.85, "Y2": 1.71}, "mean_basin_volumes_Å3": {"Y": 15.7, "Si": 32.3, "S": 28.5}}, "structure": {"cell": {"a": 4.013, "c": 9.769}, "sites": [["Y", "1a", 0, 0, 0], ["Y", "2d", "1/3", "2/3", 0.337], ["Si", "1b", 0, 0, 0.5], ["S", "2d", "1/3", "2/3", 0.8413]], "relaxed_in": "r²SCAN", "starting_structure": "a guess, made by putting other elements into another crystal's structure, and relaxing or resizing it with learned potentials"}, "ground_state": {"method": "r²SCAN", "program": "our DFT code", "energy_above_hull_meV_per_atom": 67, "magnetic_order": "none"}, "notes_on_the_results": {"notes": ["The remaining notes are on the crystal's structure and ground state.", "The crystal lies 67 meV per atom above another structure of this formula, one from the Materials Project in space group Immm."]}, "run_times": {"this_property": ["Our DFT code, r²SCAN single point with Bader charges (6 atoms, 735 k-points): 22 s on 4 vCPUs (Intel Xeon)."]}}